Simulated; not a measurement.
{"formula": "RuNbO4", "space_group": "I4_1md", "property": "a calculation that gave no result", "of": {"calculation": "magnetocrystalline anisotropy", "settings": {"functional": "r2SCAN", "self-consistent": false}}, "method": {"name": "magnetocrystalline anisotropy, for the crystal as relaxed in r²SCAN", "program": "dft"}, "notes": ["The remaining notes are on the crystal's structure and ground state.", "Without a U, r²SCAN can turn an insulating oxide or halide with moments into a metal.", "r²SCAN can give a metal moments that are too large, or that the real one lacks, and can choose the wrong order."], "caution": "The crystal's structure or ground state is in some doubt; see the notes after the results.", "structure": {"cell": {"a": 6.793, "c": 5.811}, "sites": [["Ru", "4a", 0, 0, 0], ["Nb", "4a", 0, 0, 0.4724], ["O", "8b", 0, 0.2008, 0.7389], ["O", "8b", 0, 0.2126, 0.2523]], "relaxed_in": "r²SCAN", "starting_structure": "a calculated one from the Alexandria database"}, "ground_state": {"method": "r²SCAN", "program": "dft", "energy_above_hull_meV_per_atom": 18, "magnetic_order": "ferromagnetic"}, "notes_on_the_results": {"notes": ["The anisotropy is not settled, since the spins' response to spin–orbit coupling could not be solved.", "The remaining notes are on the crystal's structure and ground state.", "The ground state leaves out spin–orbit coupling, which is strong on Ru, and can change or remove the moments, and with them the order and any gap."]}, "run_times": {"this_calculation": ["r²SCAN single point with force-theorem magnetic anisotropy, stopped by an error (12 atoms, 7×7×7 k-mesh, spin-polarised): 27 s on 16 vCPUs (AMD EPYC)."]}}